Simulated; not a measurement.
{"material": "amorphous SiO₂/largely crystalline HfO₂ with an oxide layer of 75% Ag and 25% Sr", "family": "dipole layers between amorphous silica and largely crystalline hafnia", "design": {"dopant": "Ag", "codopant": "Sr", "share": 25}, "added_cations_1e14_per_cm2": {"Ag": 5.44, "Sr": 1.81}, "method": "Learned potentials made this structure. NEP89 quenched the two films, and PET-MAD relaxed them, and then, with every mass set to 25 u, melted the middle of the stack at 5000 K, held it at 3200 K for 4.5 ps, cooled it to 1400 K in 9 ps and then to 100 K, and relaxed it. r²SCAN at 500 eV (PAW, Γ point, dipole correction) then relaxed it for up to 12 steps, towards 0.12 eV/Å. Atoms tagged 0 stayed where the potentials put them, and those tagged 2 moved as one body. The undoped stacks' and crystalline oxides' values were calculated beforehand in the DFT code, with the same PAW files. A threshold shift is the vacuum step of a blank, which is the same stack with a layer of HfO₂, less this stack's.", "check_against_measurements": "This method missed its check: for six elements, differences between mean shifts were 0.32 V off, where 0.25 was allowed and predicting no change gives 0.44. That supports a large change's direction, and not its size. The other quantities are unchecked. No measured shift was compared for Ag. Measured with Sr alone, in other stacks: the most negative of five caps of unknown dose (Kirsch et al., Applied Physics Letters, 2008), whose shifts were 0.25 to 0.6 V in size (Sivasubramani et al., VLSI Symposium 2007).", "limits": "There is no silicon channel, gate metal or fixed charge, and the layer was put at the interface by hand. The potentials have no explicit long-range electrostatics. PET-MAD's energies favour large dipoles more than r²SCAN's do, so it probably exaggerates differences between layers. The slab's free faces can set its gap. The melt's height is fixed by an assumed volume for each oxide, which the added thickness mostly repeats.", "note": "This is one small glass. Its step scatters from glass to glass by 0.6 to 1.2 V, depending on the layer, so only the mean of many is a prediction. A state's shares are as the DFT code divides it among the atoms, and another division would give other shares.", "zero_of_the_shifts": "The blank only adds HfO₂ to HfO₂, which should shift nothing, yet its vacuum step lies 0.26 ± 0.05 V from that of the stack with no layer, for an unknown cause. So the zero of these shifts is unsure by about that much, and those from the blank were mostly more negative than the measured ones.", "threshold_shift_of_all_cells_V": {"mean": -1.051, "standard_error": 0.075, "cells": 123, "mean_from_the_stack_with_no_layer": -0.787}, "r2SCAN": {"vacuum_step_hafnia_less_silica_eV": -0.074, "slab_gap_eV": 2.383, "highest_filled_state_shares": {"O": 0.5, "Si": 0.0, "Hf": 0.03, "Ag": 0.46, "Sr": 0.0}, "lowest_empty_state_shares": {"O": 0.47, "Si": 0.07, "Hf": 0.02, "Ag": 0.41, "Sr": 0.03}, "threshold_shift_V": -1.47, "largest_force_left_eV_per_angstrom": 1.832, "dopants": {"Ag": {"effective_coordination_number": 3.13, "oxygen_bond_angstrom": 2.248, "share_of_its_oxygens_on_Si": 0.53, "share_of_its_oxygens_on_Hf": 0.53}, "Sr": {"effective_coordination_number": 5.42, "oxygen_bond_angstrom": 2.484, "share_of_its_oxygens_on_Si": 0.75, "share_of_its_oxygens_on_Hf": 0.42}}, "Si_O_Si_bridges": 43, "oxygens_on_one_Si": 10, "O_O_bonds": 0}, "structure_from_the_learned_potentials": {"cell_angstrom": [10.5, 10.5, 29.0], "elements": "O Si Si Si O O O Si O O O O O O O Si O O Si Si O O Si O O Si O O Si O Si O Si O Si O O O Si O O O O O Si Si O O O Si O O O O Si O O Si O O O O O Si O Si O Si Si Si O O O O O Hf O Hf O O Hf Hf Hf Hf Hf O O O Hf O O O O Hf O Hf O O O O O O O O O O O O O Hf O Hf Hf O Hf Hf O O O O Hf Hf O O O Hf O O Hf O Hf Hf Hf O O O Hf O O O O Hf O O Ag O O O Ag Ag Ag Ag Sr O Ag Sr O", "tags": "1110101001101010110001001000111010000111111011110110101010000101001110101111211111112121212222212212122212221221222111112111222111222211221221211111111111111", "positions_angstrom": [[1.646, 5.358, 15.628], [5.553, 9.344, 10.335], [1.352, 6.576, 14.536], [6.634, 8.382, 7.758], [7.058, 2.455, 10.533], [3.826, 2.789, 9.072], [6.34, 9.349, 11.844], [9.465, 2.589, 8.525], [0.504, 2.255, 8.061], [8.632, 5.998, 13.357], [2.404, 7.784, 14.854], [0.215, 10.23, 8.019], [4.54, 8.146, 10.479], [9.564, 5.928, 6.338], [4.567, 0.175, 10.237], [0.152, 10.073, 6.383], [1.29, 5.835, 13.075], [8.562, 2.479, 12.663], [8.408, 1.641, 6.088], [4.251, 2.934, 7.533], [5.741, 6.997, 7.759], [2.822, 10.099, 12.191], [5.97, 5.375, 7.68], [7.142, 5.053, 6.616], [9.867, 5.176, 10.779], [5.689, 0.572, 6.35], [8.088, 7.968, 7.214], [10.138, 7.206, 8.648], [8.424, 1.789, 11.204], [3.614, 6.3, 12.238], [6.491, 3.962, 10.508], [8.391, 1.663, 7.723], [3.561, 3.362, 10.578], [6.766, 9.087, 9.2], [2.854, 0.858, 6.396], [1.548, 0.157, 5.724], [4.211, 0.313, 5.68], [1.637, 0.706, 10.181], [10.298, 6.695, 10.171], [6.172, 2.905, 13.854], [4.985, 3.981, 11.088], [8.333, 8.609, 13.537], [2.4, 4.464, 10.835], [4.683, 4.481, 7.233], [8.827, 7.27, 14.417], [2.874, 4.596, 16.434], [3.106, 5.689, 17.685], [9.518, 2.206, 10.1], [3.076, 2.492, 6.471], [7.544, 2.06, 13.917], [1.334, 6.864, 10.672], [6.43, 4.784, 9.116], [9.03, 7.33, 11.07], [9.149, 4.119, 8.129], [8.706, 5.841, 11.751], [2.651, 0.53, 8.006], [7.325, 4.996, 11.472], [9.586, 7.378, 7.115], [9.504, 0.503, 5.69], [8.792, 3.213, 5.69], [6.974, 1.133, 5.5], [3.3, 2.085, 11.519], [6.045, 9.573, 6.845], [3.105, 0.551, 10.953], [5.433, 1.809, 7.387], [8.686, 4.574, 6.635], [8.493, 0.177, 11.483], [7.682, 9.825, 12.65], [2.185, 5.873, 11.684], [1.196, 0.878, 8.64], [7.252, 0.449, 13.737], [10.424, 8.464, 6.218], [10.054, 5.697, 17.811], [8.299, 2.862, 19.857], [3.025, 8.227, 17.74], [1.199, 6.83, 18.246], [10.057, 1.423, 21.685], [1.214, 1.526, 18.056], [6.462, 8.129, 17.926], [8.355, 0.178, 19.739], [6.596, 9.631, 19.309], [8.309, 1.6, 18.206], [3.146, 9.606, 19.424], [8.285, 6.904, 18.008], [6.557, 5.202, 23.074], [1.45, 2.739, 19.762], [4.808, 9.154, 23.438], [4.842, 0.052, 19.608], [4.808, 7.786, 21.968], [4.669, 8.039, 19.849], [3.052, 3.952, 21.488], [6.556, 6.67, 21.679], [10.06, 3.952, 21.491], [10.056, 5.201, 23.076], [3.055, 1.423, 21.682], [10.032, 9.496, 19.369], [4.804, 3.905, 23.438], [1.309, 9.151, 23.44], [6.828, 3.048, 17.753], [10.056, 6.671, 21.683], [10.061, 2.887, 17.887], [1.309, 3.904, 23.45], [1.306, 1.094, 23.5], [8.306, 1.097, 23.499], [2.979, 0.373, 17.708], [8.303, 6.349, 23.497], [6.564, 3.95, 21.49], [4.808, 1.095, 23.492], [1.341, 0.476, 15.812], [4.807, 2.536, 21.967], [6.564, 9.199, 21.484], [2.71, 9.532, 16.114], [1.306, 7.786, 21.965], [1.306, 6.347, 23.497], [8.307, 7.788, 21.966], [10.003, 4.263, 19.334], [4.732, 2.913, 19.779], [10.004, 0.404, 17.83], [1.308, 0.099, 19.56], [1.334, 5.319, 19.578], [10.057, 10.448, 23.071], [4.86, 6.887, 18.268], [8.255, 5.384, 19.47], [10.143, 8.159, 17.817], [3.058, 6.672, 21.683], [6.559, 10.451, 23.07], [10.059, 9.2, 21.484], [1.306, 8.035, 19.827], [6.521, 4.205, 19.349], [8.353, 8.093, 19.724], [1.306, 2.538, 21.974], [8.309, 2.54, 21.972], [3.056, 10.447, 23.069], [8.312, 3.906, 23.449], [6.878, 0.326, 17.705], [8.063, 6.9, 15.778], [3.056, 5.2, 23.074], [6.56, 1.422, 21.68], [6.456, 5.678, 17.76], [4.808, 6.348, 23.5], [8.31, 9.154, 23.441], [3.093, 4.102, 19.412], [3.056, 9.199, 21.483], [4.269, 9.902, 15.125], [4.818, 1.423, 14.772], [8.251, 2.367, 15.322], [4.238, 4.377, 15.652], [10.419, 7.317, 14.732], [9.974, 1.206, 15.33], [4.927, 1.622, 17.612], [5.763, 6.561, 11.075], [1.74, 0.522, 13.726], [6.844, 4.426, 15.742], [4.757, 5.394, 19.608], [4.382, 4.575, 13.472], [4.193, 8.45, 13.104], [2.468, 3.311, 17.388]]}, "structure_after_r2SCAN": {"cell_angstrom": [10.5, 10.5, 29.0], "elements": "O Si Si Si O O O Si O O O O O O O Si O O Si Si O O Si O O Si O O Si O Si O Si O Si O O O Si O O O O O Si Si O O O Si O O O O Si O O Si O O O O O Si O Si O Si Si Si O O O O O Hf O Hf O O Hf Hf Hf Hf Hf O O O Hf O O O O Hf O Hf O O O O O O O O O O O O O Hf O Hf Hf O Hf Hf O O O O Hf Hf O O O Hf O O Hf O Hf Hf Hf O O O Hf O O O O Hf O O Ag O O O Ag Ag Ag Ag Sr O Ag Sr O", "tags": "1110101001101010110001001000111010000111111011110110101010000101001110101111211111112121212222212212122212221221222111112111222111222211221221211111111111111", "positions_angstrom": [[1.355, 5.551, 15.404], [5.535, 9.403, 10.31], [1.192, 6.798, 14.366], [6.634, 8.382, 7.758], [7.057, 2.532, 10.55], [3.826, 2.789, 9.072], [6.274, 9.614, 11.807], [9.465, 2.589, 8.525], [0.504, 2.255, 8.061], [8.477, 6.197, 13.321], [2.272, 7.959, 14.682], [0.215, 10.23, 8.019], [4.585, 8.16, 10.474], [9.564, 5.928, 6.338], [4.504, 0.177, 10.132], [0.152, 10.073, 6.383], [1.142, 6.055, 12.907], [8.543, 2.71, 12.671], [8.408, 1.641, 6.088], [4.251, 2.934, 7.533], [5.741, 6.997, 7.759], [2.717, 9.916, 11.989], [5.97, 5.375, 7.68], [7.142, 5.053, 6.616], [9.834, 5.215, 10.793], [5.689, 0.572, 6.35], [8.088, 7.968, 7.214], [10.138, 7.206, 8.648], [8.436, 1.964, 11.245], [3.592, 6.297, 12.254], [6.466, 4.024, 10.537], [8.391, 1.663, 7.723], [3.553, 3.331, 10.59], [6.766, 9.087, 9.2], [2.854, 0.858, 6.396], [1.548, 0.157, 5.724], [4.211, 0.313, 5.68], [1.592, 0.776, 10.183], [10.332, 6.698, 10.158], [6.133, 3.18, 13.789], [4.955, 4.003, 11.088], [8.281, 8.849, 13.401], [2.38, 4.418, 10.888], [4.683, 4.481, 7.233], [8.691, 7.532, 14.306], [2.647, 5.058, 16.27], [2.772, 6.231, 17.438], [9.524, 2.303, 10.113], [3.076, 2.492, 6.471], [7.506, 2.344, 13.944], [1.404, 6.829, 10.506], [6.43, 4.784, 9.116], [9.122, 7.417, 11.066], [9.149, 4.119, 8.129], [8.686, 5.949, 11.736], [2.651, 0.53, 8.006], [7.31, 5.095, 11.446], [9.586, 7.378, 7.115], [9.504, 0.503, 5.69], [8.792, 3.213, 5.69], [6.974, 1.133, 5.5], [3.334, 2.03, 11.51], [6.045, 9.573, 6.845], [3.071, 0.504, 10.933], [5.433, 1.809, 7.387], [8.686, 4.574, 6.635], [8.53, 0.355, 11.525], [7.587, 10.088, 12.635], [2.186, 5.902, 11.635], [1.196, 0.878, 8.64], [7.205, 0.725, 13.719], [10.424, 8.464, 6.218], [9.692, 6.324, 17.584], [7.929, 3.542, 19.586], [2.632, 8.751, 17.494], [0.817, 7.487, 18.007], [9.673, 2.147, 21.44], [0.855, 2.208, 17.938], [6.096, 8.764, 17.682], [7.961, 0.847, 19.427], [6.184, 10.301, 19.029], [7.946, 2.245, 17.883], [2.71, 10.221, 19.127], [7.91, 7.53, 17.826], [6.173, 5.926, 22.828], [1.058, 3.478, 19.572], [4.424, 9.878, 23.193], [4.372, 0.718, 19.182], [4.424, 8.51, 21.722], [4.299, 8.739, 19.588], [2.668, 4.676, 21.242], [6.172, 7.394, 21.434], [9.676, 4.676, 21.245], [9.672, 5.925, 22.831], [2.671, 2.147, 21.437], [9.644, 10.165, 19.122], [4.42, 4.629, 23.193], [0.925, 9.875, 23.194], [6.502, 3.703, 17.493], [9.672, 7.395, 21.438], [9.747, 3.541, 17.67], [0.925, 4.628, 23.205], [0.922, 1.818, 23.255], [7.922, 1.821, 23.254], [2.306, 0.853, 17.228], [7.919, 7.073, 23.252], [6.18, 4.674, 21.245], [4.424, 1.819, 23.247], [0.892, 0.171, 14.802], [4.423, 3.26, 21.721], [6.18, 9.923, 21.239], [2.313, 9.927, 15.73], [0.922, 8.51, 21.719], [0.922, 7.071, 23.252], [7.923, 8.512, 21.72], [9.642, 4.919, 19.106], [4.378, 3.597, 19.531], [9.701, 1.048, 17.576], [0.951, 0.802, 19.406], [0.984, 6.013, 19.347], [9.673, 11.172, 22.825], [4.485, 7.527, 18.041], [7.88, 6.063, 19.255], [9.739, 8.791, 17.593], [2.674, 7.396, 21.438], [6.175, 11.175, 22.824], [9.675, 9.924, 21.238], [0.92, 8.735, 19.561], [6.159, 4.85, 19.096], [7.968, 8.786, 19.494], [0.922, 3.262, 21.729], [7.925, 3.264, 21.726], [2.672, 11.171, 22.824], [7.928, 4.63, 23.203], [6.475, 0.982, 17.412], [7.788, 7.318, 15.596], [2.672, 5.924, 22.829], [6.176, 2.146, 21.434], [6.069, 6.3, 17.514], [4.424, 7.072, 23.255], [7.926, 9.878, 23.195], [2.758, 4.792, 19.218], [2.672, 9.923, 21.237], [3.964, 10.221, 14.822], [4.771, 1.617, 14.515], [8.176, 2.685, 15.362], [4.024, 4.936, 15.473], [10.273, 7.555, 14.592], [9.915, 1.441, 15.188], [4.482, 2.23, 17.257], [5.682, 6.565, 11.107], [0.636, -0.302, 12.694], [6.575, 4.968, 15.52], [4.395, 6.093, 19.409], [3.964, 4.198, 13.43], [4.154, 8.512, 13.109], [2.269, 3.786, 17.238]]}, "run_times": ["melt and quench of 2 cells with the learned potential PET-MAD, 64 runs (157 atoms): 2,708 to 5,599 s each on 4 vCPUs (AMD EPYC, Intel Xeon).", "r²SCAN relaxation, 125 runs (157 atoms): 108 to 845 s each on 16 vCPUs (AMD EPYC, Intel Xeon).", "HSE06 single point, 4 runs (157 atoms): 424 to 968 s each on 16 vCPUs (AMD EPYC, Intel Xeon)."]}